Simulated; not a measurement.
{"formula": "C7H16B9N", "space_group": "Cc", "property": "effective masses", "method": {"name": "r²SCAN+rVV10 without spin–orbit coupling or phonons, as the bare bands' conductivity masses, averaged over each edge's carriers at 300 K", "program": "The DFT code and BoltzTraP2 26.3.1"}, "notes": ["A carrier's mass is the harmonic mean over directions.", "The distance to the next band is the least at one k-point, among the states within 0.1 eV of the edge.", "A density-of-states mass gives the effective density of states at 300 K, and can lie under the conductivity mass where a band isn't parabolic.", "Values are capped at 50 mₑ. A heavier mass is only rough, and the interpolation's noise can make it far too light.", "The remaining notes are on the crystal's structure and ground state.", "In a crystal of molecules, the gap in r²SCAN+rVV10 was typically 35 to 45% narrower than by G₀W₀ in our tests."], "values": {"electron_mass_mₑ": 14, "electron_masses_by_direction_mₑ": {"along b": 9.6, "at 7° from c": 11, "at 7° from the normal to the bc plane": "over 50"}, "electron_density_of_states_mass_mₑ": 10, "effective_density_of_conduction_states_at_300_K_per_cm3": 8e+20, "conduction_bottom_at": "Γ", "distance_to_the_next_conduction_band_eV": 0.0, "hole_mass_mₑ": 15, "hole_masses_by_direction_mₑ": {"along b": 7.7, "at 19° from [101]": 19, "at 12° from [10−1]": 47}, "hole_density_of_states_mass_mₑ": 12, "effective_density_of_valence_states_at_300_K_per_cm3": 1e+21, "valence_top_at": "Γ", "distance_to_the_next_valence_band_eV": 0.0}, "structure": {"cell": {"a": 7.352, "b": 18.567, "c": 8.427, "beta": 99.06}, "sites": [["C", "4a", 0, 0.0215, 0], ["C", "4a", 0.0014, 0.2499, 0.9574], ["C", "4a", 0.009, 0.171, 0.9676], ["C", "4a", 0.1072, 0.2857, 0.8323], ["C", "4a", 0.1395, 0.0544, 0.9316], ["C", "4a", 0.1441, 0.1284, 0.9157], ["C", "4a", 0.3674, 0.4356, 0.5488], ["H", "4a", 0.0068, 0.274, 0.2516], ["H", "4a", -0.0053, 0.0362, 0.5153], ["H", "4a", 0.0312, 0.4835, 0.8878], ["H", "4a", 0.0307, 0.3726, 0.614], ["H", "4a", 0.1765, 0.2484, 0.7633], ["H", "4a", 0.1835, 0.0916, 0.2882], ["H", "4a", 0.1802, 0.2312, 0.5092], ["H", "4a", 0.2341, 0.4099, 0.1941], ["H", "4a", 0.2468, 0.0219, 0.8929], ["H", "4a", 0.255, 0.1535, 0.8659], ["H", "4a", 0.253, 0.4553, 0.6028], ["H", "4a", 0.2726, 0.3339, 0.5659], ["H", "4a", 0.2824, 0.1912, 0.3091], ["H", "4a", 0.3363, 0.2545, 0.0818], ["H", "4a", 0.3175, 0.0824, 0.6351], ["H", "4a", 0.3657, 0.3773, 0.8671], ["B", "4a", 0.019, 0.3581, 0.7505], ["B", "4a", 0.0138, 0.3026, 0.1264], ["B", "4a", 0.0289, 0.4199, 0.908], ["B", "4a", 0.1441, 0.3776, 0.0871], ["B", "4a", 0.2088, 0.291, 0.0299], ["B", "4a", 0.2177, 0.3635, 0.8986], ["B", "4a", 0.3173, 0.125, 0.3418], ["B", "4a", 0.3144, 0.2036, 0.4728], ["B", "4a", 0.3967, 0.1186, 0.5514], ["N", "4a", 0.3755, 0.3637, 0.5307]], "relaxed_in": "r²SCAN+rVV10", "starting_structure": "a measured one from the Crystallography Open Database"}, "ground_state": {"method": "r²SCAN+rVV10", "program": "dft", "energy_above_hull_meV_per_atom": 208, "magnetic_order": "none"}, "notes_on_the_results": {"notes": ["Electrons, whose edge lies at Γ: 9.60 mₑ along b, 11.1 at 7° from c and 59 at 7° from the normal to the bc plane, with a harmonic mean of 14.2. Their density-of-states mass, with all bands and valleys, is 10.0 mₑ. At the edge's own wavevector, the next band lies 0.12 eV higher. Among the states within 0.1 eV of the edge, that vertical distance falls to zero.", "The remaining notes are on the crystal's structure and ground state.", "Its volume ends 6% smaller than in the measured structure from which it began. The calculation leaves out thermal and zero-point expansion."], "on_the_method": {"known_error": "We have no test on crystals of molecules or on bands as narrow as its electrons' and holes', whose masses depend strongly on the functional, and whose real carriers often hop as small polarons."}}, "run_times": {"this_property": ["r²SCAN+rVV10 single point with band energies, 4 runs (66 atoms, 20 k-points): from 35 s (bands at 38 k-points) to 3.1 min (bands at 320 k-points) on 16 vCPUs, summing to 6.4 min.", "BoltzTraP2, band interpolation and Boltzmann transport (66 atoms, 4 bands, 201 irreducible k-points): 3 s on 4 vCPUs (AMD EPYC).", "Together these used 1.7 vCPU-hours."]}}